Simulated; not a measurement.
{"formula": "K3NaAg2Sb2", "space_group": "Pm", "property": "band gap", "method": {"name": "HSE06, without phonons or spin–orbit coupling, but for the values that name the coupling", "program": "dft", "known_error": "In our tests on 80 compounds of Cu or Ag, HSE06 missed the measured gap by 0.35 eV on average, and was usually too narrow."}, "notes": ["The change that spin–orbit coupling makes to the gap is from HSE06 made self-consistent with it.", "Coordinates of k are in the reciprocal axes of the conventional cell."], "values": {"band_gap_eV": 1.48, "gap_type": "indirect", "valence_top_at": "zone-boundary point k = (0.5, 0, −0.5)", "conduction_bottom_at": "Γ", "least_direct_gap_eV": 1.83, "least_direct_gap_at": "zone-boundary point k = (0.5, 0, −0.5)", "band_gap_with_spin_orbit_eV": 1.45, "least_direct_gap_with_spin_orbit_eV": 1.78}, "structure": {"cell": {"a": 6.313, "b": 6.03, "c": 6.78, "beta": 102.11}, "sites": [["K", "1a", 0, 0, 0], ["K", "1a", 0.3673, 0, 0.6694], ["K", "1b", 0.0905, 0.5, 0.358], ["Na", "1b", 0.7301, 0.5, 0.6848], ["Ag", "2c", 0.5457, 0.248, 0.189], ["Sb", "1a", 0.8155, 0, 0.4635], ["Sb", "1b", 0.2978, 0.5, 0.9027]], "relaxed_in": "r²SCAN+rVV10", "starting_structure": "a calculated one from the Open Quantum Materials Database"}, "ground_state": {"method": "r²SCAN+rVV10", "program": "dft", "energy_above_hull_meV_per_atom": 15, "band_gap_eV": 1.24, "band_gap_with_spin_orbit_eV": 1.2, "magnetic_order": "none"}, "run_times": {"this_property": ["HSE06 single point with band energies, 2 runs (8 atoms, bands at 1 k-point): 13 s (18 k-points) and 28 s (64 k-points) on 16 vCPUs (Intel Xeon).", "HSE06+SOC single point with band energies (8 atoms, 18 k-points, bands at 1 k-point): 57 s on 16 vCPUs (Intel Xeon).", "Together these used 26 vCPU-minutes."]}}